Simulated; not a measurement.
{"formula": "Ba2Ag3InGa4", "space_group": "P-4m2", "property": "optical response and colour of a metal", "method": {"name": "r²SCAN", "program": "dft", "known_error": "In our tests on 21 metals, its reflectance near 633 nm missed the measured one by 4 percentage points in the median, but by 19 to 28 in copper, TiN and AuAl₂, and in an earlier test by 38 in VN."}, "notes": ["The spectrum is that of independent particles, without local fields or spin–orbit coupling. The free electrons' damping isn't calculated, but taken as 0.1 eV. The transitions between bands are smeared by 0.1 eV, and their lifetimes, which would smooth peaks and dips, are left out.", "A reflectance is a flat surface's at normal incidence, and the colour is that of its mirror reflection in daylight. They and ε are means over polarisations. The film is free-standing and has that mean ε, and the sunlight is AM1.5G. The sphere is far smaller than the wavelength, and a value for a range is a mean over photon energy.", "r²SCAN puts the filled d bands of Ag too high, so any transitions from them begin too low, in a true metal by some tenths of an eV.", "The lowest plasmon is taken as the first energy at which ε₁ rises through zero with an ε₂ under 2, or under 5 if that zero is sharp. The strongest peak of energy loss can lie far higher. Over 8 eV ε₁ often grazes zero, so the plasmon can be many eV wide, and another zero could have counted. Its energy hasn't been tested against measurement."], "values": {"unscreened_plasma_energy_of_free_electrons_eV": 4.32, "least_unscreened_plasma_energy_over_polarisations_eV": 3.14, "polarisation_of_plasmon_and_onset": "across c", "lowest_plasmon_eV": 10.84, "interband_onset_eV": null, "reflectance_percent": {"450 nm": 48, "550 nm": 58, "633 nm": 63, "650 nm": 63}, "permittivity_at_633_nm": {"ε1": -8.8, "ε2": 15}, "interband_ε2": {"0.5 eV": 77, "0.75 eV": 43, "1 eV": 32, "1.25 eV": 26, "1.5 eV": 20, "2 eV": 14, "3 eV": 9.4, "5 eV": 5.1}, "plasmonic_quality_−ε1/ε2_at_633_nm": 0.59, "colour_CIELAB": {"L*": 81, "a*": 2, "b*": 9, "C*": 9}, "sunlight_absorbed_by_an_opaque_piece_percent": 36, "daylight_through_a_10_nm_film_percent": 34, "width_of_hyperbolic_range_eV": 0.0, "absorption_of_a_small_sphere_in_water_um2_per_um3": {"400 to 700 nm": 23, "700 to 1350 nm": 5.5}, "mean_interband_ε2_from_800_to_2500_nm": 35}, "structure": {"cell": {"a": 4.613, "c": 11.266}, "sites": [["Ba", "2g", 0, 0.5, 0.2561], ["Ag", "1a", 0, 0, 0], ["Ag", "2g", 0, 0.5, 0.6229], ["In", "1b", 0.5, 0.5, 0], ["Ga", "1c", 0.5, 0.5, 0.5], ["Ga", "1d", 0, 0, 0.5], ["Ga", "2g", 0, 0.5, 0.8617]], "relaxed_in": "r²SCAN", "starting_structure": "a calculated one from the Alexandria database"}, "ground_state": {"method": "r²SCAN", "program": "dft", "energy_above_hull_meV_per_atom": 49, "magnetic_order": "none"}, "notes_on_the_results": {"notes": ["The free electrons' plasma energy is 4.32 eV (4.8 across c and 3.1 along c). The plasmon is given for light polarised across c, where the crystal conducts best. With the transitions between bands, the lowest plasmon lies at 10.84 eV, where that polarisation's ε₁ rises through zero and ε₂, with the free electrons' part, is 0.85.", "For light polarised across c, the ε₂ of the transitions between bands is already over 1 at 0.3 eV, the lowest energy that is looked at, so no onset is given. A clear window, in which it stays under 1 just above the plasmon, is looked for only where the plasmon lies under 5 eV.", "At 633 nm, depending on the polarisation, it reflects 65% across c and 59% along c, a contrast of 6 points.", "The absorption of a small sphere of it in water has no strong, clear peak between 0.5 and 5 eV, but rises to 98 μm² per μm³ by 5 eV. The sphere's plasmon needs ε₁ near −3.5 and a small ε₂.", "From 2.53 eV to 3.70 eV, ε₁ is negative for one polarisation and positive for another. But to count as hyperbolic it has to be larger in size than ε₂ in both, and no such range is 0.05 eV wide. Within that stretch it comes nearest at 3.48 eV, where ε is −3.5 + 7.3i across c and 3.6 + 9.8i along c."]}, "run_times": {"this_property": ["r²SCAN single point with independent-particle optics (10 atoms, 256 k-points, 128-point k-mesh for the optics, 151 bands, k·p interpolation between the k-points): 99 s on 4 vCPUs (Intel Xeon)."]}}